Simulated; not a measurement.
{"formula": "V3Rh2Pt3", "space_group": "Immm", "property": "magnetic ground state among collinear orders", "method": {"name": "r²SCAN", "program": "dft", "known_error": "On metals of V to Ni other than oxides and halides in our tests, it told rightly whether a magnet has a net moment or is an antiferromagnet in 82 of 96, made strong magnets' net moments 14% too large on average, and gave moments to 13 of 22 that have no magnetic order. Its competing phases and elements may have used any of our builds. Put on one zero, their energies agreed within 0.13 meV per atom in nine of ten, but about one magnetic run in fifty ended in another state."}, "notes": ["The moments are spins alone, and a site's is that within a sphere whose radius is about 0.4 of its atom's shortest bond.", "A label such as V1 counts that element's sites, in the structure's order.", "The values with spin–orbit coupling rest on a further run, with no atom moved and the spins started along c. All the others leave it out.", "Plain r²SCAN's moments in the antiferromagnetic metals that we tested were about right where the measured ones are large, but 1 to 2 μB too high where those are about 2 μB or less. Plain r²SCAN also gives moments, small or large, to many metals that have no magnetic order.", "r²SCAN's large moments on V made several metals' volumes over 5% too large in our tests."], "caution": "Some of these results are doubtful; see the notes after them.", "values": {"magnetic_order": "antiferromagnetic", "kind_of_order_is_decided_in_this_method": true, "net_moment_μB_per_formula_unit": 0.0, "site_moments_μB": {"V1": [1.63, -1.63], "V2": [0.93, -0.93], "Rh": [0.05, -0.05]}, "with_spin_orbit": {"sizes_of_spin_moments_μB": {"V": {"from": 0.92, "to": 1.61}}}, "without_it_on_the_same_k_points": {"sizes_of_spin_moments_μB": {"V": {"from": 0.96, "to": 1.63}}}, "list_of_orders": [{"order": "the ground state's order (spins opposed in half of the V1–V2 pairs at 2.82 Å, all of the V1–V1 pairs at 3.80 Å, all of the V2–V2 pairs at 4.09 Å and half at 4.47 Å)", "energy_meV_per_magnetic_atom": -23}, {"order": "spins opposed in half of the V1–V2 pairs at 2.82 Å, all of the V1–V1 pairs at 3.80 Å, none of the V2–V2 pairs at 4.09 Å and half at 4.47 Å", "energy_meV_per_magnetic_atom": -17.9}, {"order": "spins opposed in half of the V1–V2 pairs at 2.82 Å, none of the V1–V1 pairs at 3.80 Å, all of the V2–V2 pairs at 4.09 Å and all at 4.47 Å", "energy_meV_per_magnetic_atom": -5.1}, {"order": "spins opposed in all of the V1–V2 pairs at 2.82 Å, none of the V1–V1 pairs at 3.80 Å, none of the V2–V2 pairs at 4.09 Å and all at 4.47 Å (0.7 to 1.4 μB on V)", "energy_meV_per_magnetic_atom": -4.0}, {"order": "spins opposed in all of the V1–V2 pairs at 2.82 Å, none of the V1–V1 pairs at 3.80 Å, none of the V2–V2 pairs at 4.09 Å and none at 4.47 Å (0.7 to 1.3 μB on V)", "energy_meV_per_magnetic_atom": 0}]}, "structure": {"cell": {"a": 3.803, "b": 3.881, "c": 15.369}, "sites": [["V", "2a", 0, 0, 0], ["V", "4j", 0.5, 0, 0.365], ["Rh", "4i", 0, 0, 0.2527], ["Pt", "2c", 0.5, 0.5, 0], ["Pt", "4j", 0.5, 0, 0.1221]], "relaxed_in": "r²SCAN", "starting_structure": "a calculated one from the Alexandria database"}, "ground_state": {"method": "r²SCAN", "program": "dft", "energy_above_hull_meV_per_atom": 34}, "notes_on_the_results": {"notes": ["By their coarse meshes of k-points, the list's energies can be several meV off.", "Spins are opposed in half of the V1–V2 pairs at 2.84 Å and in all of the V1–V1 pairs at 3.80 Å.", "This is the lowest state found from 12 collinear starts. The list's distances and energies, per V, are from rougher runs with fewer k-points, on the structure relaxed from parallel spins. With the two compared states relaxed and with the full k-points, this state lies 24 meV per V below the state that parallel spins led to. Some spins of a parallel start turned over by themselves, so there is no relaxed parallel state to compare with. The list leaves out further states, from −3.2 up."]}}